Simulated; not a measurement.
{"formula": "InN", "crystal": "InN", "space_group": "P6_3mc", "property": "how much a point defect lowers the lattice thermal conductivity", "of": {"defect": "O on N's site", "site": "2b (0.3333, 0.6667, 0.3772)", "charge": 1, "unpaired_electrons": 0, "guest's_distance_from_that_site_in_r²SCAN_Å": 0.0, "masses_amu": {"O": 16.0, "N": 14.0}, "1e20_per_cm3_as_percent_of_the_atoms": 0.16}, "series": ["Defects on N's site in InN, at a charge of +1, as scatterers of heat", "O on N's site in InN, at each charge, as a scatterer of heat", "O on N's site in different crystals, at a charge of +1, as a scatterer of heat"], "method": {"programs": "VASP 6.6.1 for the forces, phono3py 4.13 for three-phonon scattering and the Boltzmann equation, FourPhonon 1.3 for four-phonon scattering, and our own scripts for the sum over the three lowest branches, isotope scattering (by Tamura's formula), relaxations, force constants and T-matrix", "steps": ["The defect's spin and starting structure were taken from a separate search of ours in VASP, among several structures. By that search's energies in r²SCAN, set against HSE06's band edges, this is its stable charge for Fermi levels from 0 to 0.67 eV above the valence-band top, in a gap of 0.68 eV.", "It was relaxed in r²SCAN in supercells of 72 and 192 sites, and from r²SCAN's structure in HSE06 and in PBEsol in 72, each at that method's own lattice constants, in a uniform background charge. Since one k-point can distort a defect in the small supercell, r²SCAN relaxed it there with 3 symmetric ones, and the force that one alone then leaves was taken out of the other two methods' relaxations. Its distances and stretching constants are given for the large supercell in r²SCAN, and for the small one in the other two.", "In each of those, force constants were calculated for the guest and its first neighbours, and for any far-moved or spin-bearing atoms and their neighbours, by moves of ±0.02 Å, with symmetry used for equivalent atoms. In r²SCAN's small supercell that was done for the nearest 18 atoms, out to about the second neighbours, and every method takes the outer ones' part from there. HSE06 and PBEsol take the change from the small supercell to the large one from r²SCAN. Further out, to about 10 Å, the change in the force constants comes from the defect's strain and the pure crystal's third-order constants.", "Each phonon's rate of scattering is the T-matrix's, which holds to all orders for one defect in an endless crystal (after Mingo and others, 2010). It's averaged over the defect's orientations, multiplied by the concentration, and added to the phonon's other rates. A rate that is given for a frequency is a weighted mean over the phonons within about 12% of it, each scaled to it as the fourth power (or within about 20% and as the square, for the pure crystal's). So near a sharp resonance it can be far from the rate at that very frequency. Mass and bonds interfere, so their separate parts don't add up to the whole. A resonance here is a frequency at which one scattering channel's phase shift rises through an odd multiple of π/2, where that channel scatters as strongly as it can. It may be sharp or very broad, and is counted only if the shift goes on by at least 0.1π before it falls back. The shifts are found with the crystal's spectrum smoothed over about 0.2% of its highest frequency, so a resonance that needs a sharper feature of that spectrum, such as a flat band's edge, isn't counted. In 200 tests on coarser grids of frequencies and wavevectors, 96% gave the same result within 3%. In the others the lowest resonance moved by up to 60%, or was found on only one grid.", "The pure crystal was relaxed in each method, at 0 K and with no thermal expansion. HSE06's was relaxed in r²SCAN with the hybrid's change in the forces and stress added, as found in a supercell of 72 atoms.", "Its harmonic force constants come from moving each atom by ±0.02 Å, in r²SCAN in a supercell of 192 atoms. HSE06's and PBEsol's are those, plus the method's own difference from r²SCAN in 72 atoms. Each supercell has one k-point, away from Γ, and a cutoff of 420 eV. The dipoles' long-range part has VASP's Born charges in PBEsol, and the electronic permittivity in HSE06 from our DFT code. It's multiplied by 1.08 in HSE06 and 0.89 in PBEsol, as fitted to their distant force constants.", "Its third- and fourth-order constants were fitted to the forces in small, randomly shaken supercells, in r²SCAN and in PBEsol. HSE06 has no fit of its own. It takes r²SCAN's, with the third order multiplied by 1.02, the ratio of the two methods' cubic forces in one shaken supercell.", "The conductivity is the lattice's alone, with three-phonon, four-phonon and natural isotope scattering, and is a mean over directions unless one is named. Relaxation times were summed over a mesh of 10,625 wavevectors, except in the three lowest branches, which our own script summed over 6,000 distinct ones that crowd towards Γ. There the three- and four-phonon rates are interpolated, with the three-phonon ones near Γ calculated on meshes two and four times as fine. For longer waves than were calculated, both are taken to fall as the square of the frequency. What the full solution of the Boltzmann equation adds to the relaxation times' result was taken from a mesh of 2,025 wavevectors, and the tunnelling between branches was added."], "known_error": "This method missed our pass mark against measurements at 300 K. For 11 impurities that give few free carriers, r²SCAN's added thermal resistivity is typically off by a factor of 1.6, either way, where the mark was 1.5. The worst three are off by 2.5 to 3, and the conductivity itself typically by 22%. Of 21 pairs of their samples that differ clearly, 15 are in the right order. A twelfth impurity gave no result. It's much worse for dopants that give free carriers. For five in Si, 3C-SiC and GaN, the measured added resistivity is typically four times r²SCAN's, and can be far more, probably because the carriers' own scattering is left out. So these values aren't those of a crystal with that many free carriers. The change in the force constants is cut off beyond the nearest atoms, in every method alike. Against r²SCAN's own forces for a frozen sound wave, on ten dopants, that put the bonds' part of the scattering off by about 10% in the middle of the acoustic band, and by a typical factor of 1.5 (2.7 at worst) at the lowest frequencies tested, either way. Against published calculations of 12 defects, r²SCAN's added resistivity is within 40% for nine. For three shallow dopants it's about two to four times smaller than theirs, which we haven't explained."}, "results": {"r²SCAN": {"mean_conductivity_at_300_K_without_free_carriers_W_per_m_K": {"pure": 114, "1e17 per cm³": 114, "1e18 per cm³": 114, "1e19 per cm³": 111, "1e20 per cm³": 93.8, "1e21 per cm³": 50.0}, "defects_per_cm3_that_lower_it_by": {"a tenth": 4.9e+19, "half": 7e+20}, "with_1e20_defects_per_cm3": {"fall_at_300_K_percent": 18, "added_thermal_resistivity_at_300_K_m_K_per_kW": 1.9, "conductivity_at_300_K_with_part_of_the_scattering_W_per_m_K": {"the change of mass alone": 114, "the change of the bonds alone": 93.9}, "other_conductivities_W_per_m_K": {"across c, at 300 K": {"pure": 111, "with_defects": 91.5}, "along c, at 300 K": {"pure": 120, "with_defects": 98.5}, "at 200 K": {"pure": 196, "with_defects": 148}, "at 400 K": {"pure": 78.2, "with_defects": 67.9}, "at 600 K": {"pure": 46.4, "with_defects": 42.6}, "with boundaries that limit free paths to 20 nm, at 300 K": {"pure": 12.7, "with_defects": 11.6}, "with boundaries that limit free paths to 100 nm, at 300 K": {"pure": 35.3, "with_defects": 30.7}, "with boundaries that limit free paths to 1000 nm, at 300 K": {"pure": 80.0, "with_defects": 65.4}}, "below_which_half_of_the_heat_is_carried_by_relaxation_times_at_300_K": {"frequency_THz": {"pure": 2.7}, "free_path_nm": {"pure": 260}}, "mean_scattering_rates_of_phonons_at_300_K_per_ns": {"0.5 THz": {"by_the_defects": 0.0013, "by_their_mass_alone": 6e-06, "by_their_bonds_alone": 0.0013, "in_the_pure_crystal": 1.4}, "1 THz": {"by_the_defects": 0.03, "by_their_mass_alone": 9.3e-05, "by_their_bonds_alone": 0.03, "in_the_pure_crystal": 3.0}, "1.5 THz": {"by_the_defects": 0.2, "by_their_mass_alone": 0.00046, "by_their_bonds_alone": 0.2, "in_the_pure_crystal": 5.3}, "2 THz": {"by_the_defects": 0.91, "by_their_mass_alone": 0.0015, "by_their_bonds_alone": 0.9, "in_the_pure_crystal": 11}, "3 THz": {"by_the_defects": 8.8, "by_their_mass_alone": 0.0099, "by_their_bonds_alone": 8.7, "in_the_pure_crystal": 38}, "4 THz": {"by_the_defects": 6.7, "by_their_mass_alone": 0.0068, "by_their_bonds_alone": 6.7, "in_the_pure_crystal": 25}}}, "lowest_resonance": {"frequency_THz": 5.7}, "the_guest's_neighbours": [{"to": "4 In", "distance_Å": 2.24, "stretching_constant_eV_per_Å2": 2.9}], "N's_neighbours_in_the_pure_crystal": [{"to": "3 In", "distance_Å": 2.16, "stretching_constant_eV_per_Å2": 7.0}, {"to": "1 In", "distance_Å": 2.17, "stretching_constant_eV_per_Å2": 6.5}], "principal_stiffnesses_against_moving_that_atom_alone_eV_per_Å2": {"O": [8.2, 8.4, 8.4], "N in the pure crystal": [13.3, 14.0, 14.0]}}, "HSE06": {"mean_conductivity_at_300_K_without_free_carriers_W_per_m_K": {"pure": 128, "1e17 per cm³": 128, "1e18 per cm³": 127, "1e19 per cm³": 124, "1e20 per cm³": 102, "1e21 per cm³": 54.3}, "defects_per_cm3_that_lower_it_by": {"a tenth": 4e+19, "half": 6.2e+20}, "with_1e20_defects_per_cm3": {"fall_at_300_K_percent": 20, "added_thermal_resistivity_at_300_K_m_K_per_kW": 2.0, "conductivity_at_300_K_with_part_of_the_scattering_W_per_m_K": {"the change of mass alone": 127, "the change of the bonds alone": 102}, "other_conductivities_W_per_m_K": {"across c, at 300 K": {"pure": 126, "with_defects": 100}, "along c, at 300 K": {"pure": 132, "with_defects": 105}, "at 200 K": {"pure": 221, "with_defects": 160}, "at 400 K": {"pure": 87.6, "with_defects": 74.2}, "at 600 K": {"pure": 52.0, "with_defects": 46.9}, "with boundaries that limit free paths to 20 nm, at 300 K": {"pure": 13.3, "with_defects": 12.1}, "with boundaries that limit free paths to 100 nm, at 300 K": {"pure": 37.6, "with_defects": 31.9}, "with boundaries that limit free paths to 1000 nm, at 300 K": {"pure": 87.7, "with_defects": 69.0}}, "below_which_half_of_the_heat_is_carried_by_relaxation_times_at_300_K": {"frequency_THz": {"pure": 2.8}, "free_path_nm": {"pure": 280}}, "mean_scattering_rates_of_phonons_at_300_K_per_ns": {"0.5 THz": {"by_the_defects": 0.001, "by_their_mass_alone": 5.3e-06, "by_their_bonds_alone": 0.001, "in_the_pure_crystal": 1.1}, "1 THz": {"by_the_defects": 0.024, "by_their_mass_alone": 8.2e-05, "by_their_bonds_alone": 0.024, "in_the_pure_crystal": 2.6}, "1.5 THz": {"by_the_defects": 0.16, "by_their_mass_alone": 0.0004, "by_their_bonds_alone": 0.16, "in_the_pure_crystal": 4.8}, "2 THz": {"by_the_defects": 0.72, "by_their_mass_alone": 0.0013, "by_their_bonds_alone": 0.72, "in_the_pure_crystal": 9.6}, "3 THz": {"by_the_defects": 10, "by_their_mass_alone": 0.0099, "by_their_bonds_alone": 10, "in_the_pure_crystal": 38}, "4 THz": {"by_the_defects": 8.7, "by_their_mass_alone": 0.0071, "by_their_bonds_alone": 8.6, "in_the_pure_crystal": 25}}}, "lowest_resonance": {"frequency_THz": 5.7}, "the_guest's_neighbours": [{"to": "3 In", "distance_Å": 2.23, "stretching_constant_eV_per_Å2": 2.7}, {"to": "1 In", "distance_Å": 2.25, "stretching_constant_eV_per_Å2": 2.4}], "N's_neighbours_in_the_pure_crystal": [{"to": "4 In", "distance_Å": 2.16, "stretching_constant_eV_per_Å2": 6.9}], "principal_stiffnesses_against_moving_that_atom_alone_eV_per_Å2": {"O": [8.4, 8.7, 8.7], "N in the pure crystal": [13.9, 14.6, 14.6]}}, "PBEsol": {"mean_conductivity_at_300_K_without_free_carriers_W_per_m_K": {"pure": 109, "1e17 per cm³": 109, "1e18 per cm³": 108, "1e19 per cm³": 106, "1e20 per cm³": 90.0, "1e21 per cm³": 48.2}, "defects_per_cm3_that_lower_it_by": {"a tenth": 5e+19, "half": 7.2e+20}, "with_1e20_defects_per_cm3": {"fall_at_300_K_percent": 17, "added_thermal_resistivity_at_300_K_m_K_per_kW": 1.9, "conductivity_at_300_K_with_part_of_the_scattering_W_per_m_K": {"the change of mass alone": 108, "the change of the bonds alone": 90.1}, "other_conductivities_W_per_m_K": {"across c, at 300 K": {"pure": 106, "with_defects": 87.7}, "along c, at 300 K": {"pure": 115, "with_defects": 94.6}, "at 200 K": {"pure": 188, "with_defects": 143}, "at 400 K": {"pure": 74.4, "with_defects": 64.9}, "at 600 K": {"pure": 43.9, "with_defects": 40.4}, "with boundaries that limit free paths to 20 nm, at 300 K": {"pure": 12.3, "with_defects": 11.3}, "with boundaries that limit free paths to 100 nm, at 300 K": {"pure": 33.9, "with_defects": 29.6}, "with boundaries that limit free paths to 1000 nm, at 300 K": {"pure": 76.4, "with_defects": 62.8}}, "below_which_half_of_the_heat_is_carried_by_relaxation_times_at_300_K": {"frequency_THz": {"pure": 2.6}, "free_path_nm": {"pure": 280}}, "mean_scattering_rates_of_phonons_at_300_K_per_ns": {"0.5 THz": {"by_the_defects": 0.0015, "by_their_mass_alone": 6.4e-06, "by_their_bonds_alone": 0.0015, "in_the_pure_crystal": 1.4}, "1 THz": {"by_the_defects": 0.034, "by_their_mass_alone": 9.9e-05, "by_their_bonds_alone": 0.033, "in_the_pure_crystal": 3.1}, "1.5 THz": {"by_the_defects": 0.22, "by_their_mass_alone": 0.0005, "by_their_bonds_alone": 0.22, "in_the_pure_crystal": 5.5}, "2 THz": {"by_the_defects": 1.1, "by_their_mass_alone": 0.0017, "by_their_bonds_alone": 1.0, "in_the_pure_crystal": 11}, "3 THz": {"by_the_defects": 8.3, "by_their_mass_alone": 0.0094, "by_their_bonds_alone": 8.2, "in_the_pure_crystal": 37}, "4 THz": {"by_the_defects": 6.1, "by_their_mass_alone": 0.0063, "by_their_bonds_alone": 6.1, "in_the_pure_crystal": 23}}}, "lowest_resonance": "none up to 5.5 THz, below which over 90% of the pure crystal's heat is carried", "the_guest's_neighbours": [{"to": "4 In", "distance_Å": 2.23, "stretching_constant_eV_per_Å2": 3.0}], "N's_neighbours_in_the_pure_crystal": [{"to": "4 In", "distance_Å": 2.16, "stretching_constant_eV_per_Å2": 6.8}], "principal_stiffnesses_against_moving_that_atom_alone_eV_per_Å2": {"O": [8.0, 8.2, 8.2], "N in the pure crystal": [12.9, 13.5, 13.5]}}}, "agreement": "At 300 K, 1e20 of these defects per cm³ lower the mean conductivity by 18% in r²SCAN, 20% in HSE06 and 17% in PBEsol. So the methods agree closely on the added resistivity, whose largest value is 1.06 times the smallest. Beside that of the N that it replaces, the guest's mean stiffness is 39% lower in r²SCAN, 40% lower in HSE06 and 39% lower in PBEsol. In every method the change of the bonds alone scatters more than that of mass. The lowest resonance is at 5.7 THz in r²SCAN and 5.7 THz in HSE06, but PBEsol has none in the range that was searched.", "structure": {"host": {"cell_in_Å": {"r²SCAN": {"a": 3.552, "c": 5.729}, "HSE06": {"a": 3.541, "c": 5.712}, "PBEsol": {"a": 3.538, "c": 5.716}}, "sites_in_r²SCAN": [["In", "2b", 0.3333, 0.6667, -0.0022], ["N", "2b", 0.3333, 0.6667, 0.3772]], "starting_structure": "a measured one from the Crystallography Open Database"}, "the_guest's_place_in_r²SCAN_as_fractions_of_the_cell": [0.333, 0.667, 0.377], "nearby_atoms_in_r²SCAN_in_Å_from_the_guest_with_x_along_a_and_y_in_the_plane_of_a_and_b": [["O", 0.0, 0.0, 0.0], ["In", 1.84, -1.06, 0.71], ["In", 0.0, 2.12, 0.71], ["In", -1.84, -1.06, 0.71], ["In", 0.0, 0.0, -2.25], ["N", 1.78, -1.03, -2.84], ["N", 0.0, 2.05, -2.84], ["N", -1.78, -1.02, -2.84], ["N", 1.77, -1.02, 2.86], ["N", 0.0, 2.04, 2.86], ["N", -1.76, -1.02, 2.86], ["N", -1.78, 3.06, -0.01], ["N", 1.76, -3.07, -0.01], ["N", 3.54, 0.01, -0.01], ["N", 1.78, 3.06, -0.01], ["N", -3.54, 0.01, -0.01], ["N", -1.76, -3.07, -0.01], ["In", 0.0, 0.0, 3.58]]}, "notes": {"on all the methods": ["These values are for this defect alone, spread at random, with no clusters or precipitates. The higher concentrations may be far more than the crystal can dissolve.", "A charged defect comes with free carriers or with other defects that balance its charge, and their own scattering is left out, as is any heat that carriers conduct. For a shallow dopant, the free carriers can scatter more than the dopant does.", "The charge's pull on the ions is included only within the supercell. In 16 tests in r²SCAN, carrying it on to 11 Å by Coulomb's law typically raised the added resistivity by about 10% (from −4 to +21%), so it's probably a little low here, unless other charges screen that pull. The rates at the lowest frequencies typically rose by half, and at most nearly threefold, while some others fell. In 56 more tests it moved the lowest resonance by over 10% in about a tenth, and at most by a factor of two.", "Spin–orbit coupling is left out.", "In r²SCAN, the added resistivity at 1e20 per cm³ changes by 1.5% without the finest mesh of wavevectors, by relaxation times, and by 9.1% if the second neighbours' own force constants come from the strain alone.", "The pure crystal's band gap closes, or nearly so, at Γ in PBEsol. The supercells' k-points avoid Γ, and have a gap.", "The pure crystal's own force constants and scattering rates were calculated once beforehand, in 780 core-hours, which the runs below leave out.", "VASP prints its BRMIX warning once in a charged cell's first, rough run, since that starts from neutral atoms' density. That one is harmless."]}, "run_times": ["r²SCAN relaxation in VASP, 2 runs (72 to 192 atoms): 671 to 2,548 s each on 32 vCPUs (AMD EPYC).", "r²SCAN relaxation in VASP (72 atoms): 255 s on 16 vCPUs (AMD EPYC).", "r²SCAN force constants in VASP, 3 runs (72 atoms): 784 to 2,997 s each on 16 vCPUs (AMD EPYC, Intel Xeon).", "the change in the force constants, and the supercell's stability, 4 runs: 2 to 3 s each on 4 vCPUs (AMD EPYC, Intel Xeon).", "r²SCAN force constants in VASP, 3 runs (192 atoms): 3,393 to 4,703 s each on 32 vCPUs (AMD EPYC).", "the T-matrix, and the Boltzmann equation in phono3py, 3 runs: 177 to 210 s each on 16 vCPUs (AMD EPYC, Intel Xeon).", "the scattering's phase shifts, for any resonances, 3 runs: 73 to 93 s each on 16 vCPUs (AMD EPYC, Intel Xeon).", "HSE06 relaxation in VASP (72 atoms): 791 s on 32 vCPUs (Intel Xeon).", "HSE06 force constants in VASP, 3 runs (72 atoms): 1,611 to 2,690 s each on 32 vCPUs (AMD EPYC, Intel Xeon).", "PBEsol relaxation in VASP (72 atoms): 145 s on 16 vCPUs (AMD EPYC).", "PBEsol force constants in VASP (72 atoms): 1,094 s on 16 vCPUs (Intel Xeon)."]}